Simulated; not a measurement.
{"formula": "FeCo6Al5", "space_group": "Cmmm", "property": "Raman spectrum", "method": {"name": "harmonic modes at Γ, from force constants by displacements in r²SCAN", "program": "The DFT code, with our own scripts for the modes and their symmetries", "known_error": "In our tests on 8 metals, half of 23 measured Raman lines were met within 2.1%, but three were 13 to 15% off."}, "notes": ["The lines' areas aren't calculated.", "Scattering by magnons is left out.", "The k-points can move a metal's low modes far: in our tests a denser mesh raised one by half in one metal, and made a large imaginary one real in another.", "The remaining notes are on the crystal's structure and ground state.", "r²SCAN puts the magnetic metals Cr, Fe and Co too low in energy beside many of their compounds, so one that has been made can seem unstable, most of all where that element is among its competing phases.", "r²SCAN can give a metal moments that are too large, or that the real one lacks, and can choose the wrong order."], "caution": "Some of these results are doubtful; see the notes after them.", "structure": {"cell": {"a": 4.038, "b": 12.133, "c": 5.589}, "sites": [["Fe", "2a", 0, 0, 0], ["Co", "4l", 0, 0.5, 0.2484], ["Co", "8n", 0, 0.1655, 0.2492], ["Al", "2d", 0, 0, 0.5], ["Al", "4i", 0, 0.3335, 0], ["Al", "4j", 0, 0.3322, 0.5]], "relaxed_in": "r²SCAN", "starting_structure": "a calculated one from the Alexandria database"}, "values": {"lines_allowed_by_symmetry": 15, "strongest_line_cm-1": null, "strongest_line_percent_of_area": null, "strongest_line_efficiency_1e-9_per_cm_per_sr": null, "total_efficiency_1e-9_per_cm_per_sr": null, "lines": [{"frequency_cm-1": 161, "symmetry": "B1g", "kinetic_energy_and_motion": "Co 75%, Al 25%"}, {"frequency_cm-1": 210, "symmetry": "B3g", "kinetic_energy_and_motion": "Co 91%"}, {"frequency_cm-1": 216, "symmetry": "B2g", "kinetic_energy_and_motion": "Co 100%"}, {"frequency_cm-1": 218, "symmetry": "B3g", "kinetic_energy_and_motion": "Co 99%"}, {"frequency_cm-1": 224, "symmetry": "Ag", "kinetic_energy_and_motion": "Co 91%"}, {"frequency_cm-1": 231, "symmetry": "Ag", "kinetic_energy_and_motion": "Co 82%, Al 18%"}, {"frequency_cm-1": 236, "symmetry": "B3g", "kinetic_energy_and_motion": "Co 92%"}, {"frequency_cm-1": 238, "symmetry": "B2g", "kinetic_energy_and_motion": "Co 100%"}, {"frequency_cm-1": 262, "symmetry": "Ag", "kinetic_energy_and_motion": "Co 100%"}, {"frequency_cm-1": 298, "symmetry": "B3g", "kinetic_energy_and_motion": "Al 89%"}, {"frequency_cm-1": 351, "symmetry": "B1g", "kinetic_energy_and_motion": "Al 100%"}, {"frequency_cm-1": 360, "symmetry": "Ag", "kinetic_energy_and_motion": "Al 82%, Co 18%"}, {"frequency_cm-1": 366, "symmetry": "Ag", "kinetic_energy_and_motion": "Al 91%"}, {"frequency_cm-1": 383, "symmetry": "B1g", "kinetic_energy_and_motion": "Al 75%, Co 25%"}, {"frequency_cm-1": 394, "symmetry": "B3g", "kinetic_energy_and_motion": "Al 92%"}], "optical_modes_by_where_symmetry_allows_them": {"Raman": "5Ag + 3B1g + 2B2g + 5B3g", "infrared": "6B1u + 6B2u + 5B3u", "neither Raman nor infrared": "Au"}}, "ground_state": {"method": "r²SCAN", "program": "dft", "energy_above_hull_meV_per_atom": 31, "magnetic_order": "antiferromagnetic"}, "notes_on_the_results": {"notes": ["In r²SCAN the crystal has no gap, so any laser would be in resonance.", "A separate calculation of its harmonic spectrum, by frozen waves, found no imaginary mode at its own wavevectors."]}, "run_times": {"this_property": ["r²SCAN finite-difference Γ-point phonons with their ground state (24 atoms, 324 k-points, spin-polarised): 2.3 h on 16 vCPUs (Intel Xeon)."]}}